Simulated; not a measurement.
{"formula": "Rb2Cr2O7", "space_group": "C2/c", "property": "elastic stiffness", "method": {"name": "r²SCAN, from the stresses under strains of about 1% with the atoms relaxed, at 0 K", "program": "dft", "known_error": "In our tests of r²SCAN on semiconductors and insulators without moments, the bulk modulus was typically 6% from the measured one (167 crystals), and the shear modulus 4%, mostly too high (57)."}, "notes": ["The constants are the independent ones, in Voigt's notation, with x along a and y in the plane of a and b.", "The first three moduli are a polycrystal's, as Hill's means of Reuss's and Voigt's bounds, and they give the sound speeds and the Debye temperature. The hydrostatic bulk modulus is a single crystal's, in the limit of zero pressure. The minimum conductivity is Cahill's estimate of what vibrations alone would carry in the same solid fully disordered, at high temperature, and isn't the crystal's.", "An elastically stable crystal can still have unstable vibrations.", "The remaining notes are on the crystal's structure and ground state.", "In a chromate or an alkali metal's vanadate, the gap in r²SCAN can be too wide, as four were by 15 to 23% in our tests."], "caution": "Some of these results are doubtful; see the notes after them.", "values": {"bulk_modulus_GPa": 19.8, "shear_modulus_GPa": 9.1, "young_modulus_GPa": 23.7, "poisson_ratio": 0.3, "elastically_stable": true, "elastic_constants_GPa": {"C11": 40.7, "C12": 9.0, "C13": 12.5, "C22": 38.4, "C23": 8.0, "C33": 43.6, "C44": 6.9, "C55": 8.9, "C66": 6.0, "C15": -5.1, "C25": -4.0, "C35": 3.1, "C46": -2.7}, "density_g_per_cm3": 3.29, "hydrostatic_bulk_modulus_GPa": 19.4, "bulk_modulus_bounds_GPa": [19.4, 20.2], "shear_modulus_bounds_GPa": [7.6, 10.6], "universal_anisotropy_index": 2.0, "bulk_over_shear_modulus": 2.18, "young_moduli_along_x_y_z_GPa": [32.6, 34.1, 35.8], "linear_compressibilities_along_x_y_z_per_TPa": [17.9, 20.7, 12.9], "longitudinal_sound_speed_km_per_s": 3.12, "transverse_sound_speed_km_per_s": 1.66, "mean_sound_speed_km_per_s": 1.86, "debye_temperature_K": 212, "minimum_lattice_thermal_conductivity_W_per_m_K": 0.53}, "measured": ["Measured on Rb2Cr2O7 (triclinic, P-1): density 3.125 g/cm³.", "Measured on Rb2Cr2O7 (phase not stated): density 3.1 g/cm³."], "structure": {"cell": {"a": 13.326, "b": 7.605, "c": 7.712, "beta": 91.57}, "sites": [["Rb", "8f", 0.1461, 0.1453, 0.3516], ["Cr", "8f", 0.101, 0.3289, 0.859], ["O", "4e", 0, 0.5632, 0.25], ["O", "8f", 0.0585, 0.2016, 0.0073], ["O", "8f", 0.1583, 0.2093, 0.7203], ["O", "8f", 0.1763, 0.4737, 0.9397]], "relaxed_in": "r²SCAN", "starting_structure": "a measured one from the Crystallography Open Database"}, "ground_state": {"method": "r²SCAN", "program": "dft", "energy_above_hull_meV_per_atom": 0, "magnetic_order": "none"}, "notes_on_the_results": {"notes": ["The crystal is so anisotropic that its polycrystal's shear modulus, and what follows from that, is only a rough guide."]}, "run_times": {"this_property": ["r²SCAN relaxation in a fixed cell for the elastic constants, 6 runs (22 atoms, 50 k-points): from 45 s (6 steps) to 1.9 min (5 steps) on 4 vCPUs, summing to 7.3 min.", "r²SCAN relaxation in a fixed cell for the elastic constants, 2 runs (22 atoms, 50 k-points): 19 s (7 steps) and 26 s (8 steps) on 16 vCPUs (AMD EPYC).", "r²SCAN relaxation in a fixed cell for the elastic constants (22 atoms, 50 k-points, 2 steps): 3 s on one H100 GPU.", "Together these used 41 vCPU-minutes and 3 s of an H100."]}}